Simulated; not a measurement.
{"formula": "Ce2HTe2F", "space_group": "P-6m2", "property": "orbital make-up of the electronic states", "method": {"name": "r²SCAN, with Löwdin's projections of the states", "program": "our DFT code", "known_error": "In our tests on 61 crystals, our DFT code and VASP agreed within 0.05 eV on a centre and 1 point on a share nine times in ten, but another choice of orbitals often changes a share by 10 to 60% of itself, and typically moves a centre by 0.1 eV, or by 0.3 for an early metal's d and 0.7 for a metal's p."}, "notes": ["Our DFT code projects the states on free atoms' orbitals, made orthogonal by Löwdin's method, and our own script averages over energy, so counts and shares are approximate.", "A shell's centre is the mean energy of the middle 80% of its filled states, over all its element's atoms, and its marks are the means around their 10% and 90% points. Its count includes its share of the bonds, so a formally empty shell has one too.", "What a shell has below the lowest energy that is counted, as in the 2s bands of N, O and F, is left out, so its count can be short.", "Energies are from the valence-band top, and states are counted down to −12 eV, or −17 for Te 5s. A shell may have gaps between its marks, so its centre is a mean and needn't be a level. Weight in a distant band can pull a mark far out, and the centre too.", "The shares of the highest filled and the lowest empty state are means over any states that are degenerate with them. Those within 0.3 eV can differ, since a flatter band nearby can outweigh that state.", "The rest of the states lies in shells that aren't named, such as most elements' outer s, or in no orbital, as between the atoms. Most metals' empty p shells aren't projected on, so their neighbours' counts and shares take in part of that weight.", "The d shell of Ce is wide enough to take in part of the neighbours' states, so its weight in the filled states can be too high.", "These states are calculated without spin–orbit coupling, which would split Ce 4f and Te 5p, and could mix or swap the make-up of the band edges.", "The remaining notes are on the crystal's structure and ground state.", "r²SCAN leaves the 4f electron of trivalent Ce at the Fermi level, which can make an insulator a metal. A partly filled 4f shell has several states in r²SCAN, and a calculation can end in one that is up to 0.1 eV per atom above the lowest.", "The ground state's two gaps alone don't show whether spin–orbit coupling has inverted the bands.", "Beside the open 4f shell of trivalent Ce, Eu or Yb, the gap in r²SCAN usually opens at the 4f levels, and was 4 to 8 times too narrow in our tests on five oxides.", "With spin–orbit coupling a gap in r²SCAN is usually too narrow, unless the bands are inverted, so it needn't be nearer the real one than the gap without.", "r²SCAN can choose the wrong magnetic order, or give one to a crystal that really has none."], "caution": "The crystal's structure or ground state is in some doubt; see the notes after the results.", "values": {"filled_shells": {"Ce 5d": {"electrons_per_atom": 1.7, "centre_eV": -3.56, "lower_mark_eV": -9.3, "upper_mark_eV": -1.7}, "Ce 4f": {"electrons_per_atom": 1.2, "centre_eV": -0.5, "lower_mark_eV": -2.3, "upper_mark_eV": 0.0}, "H 1s": {"electrons_per_atom": 1.2, "centre_eV": -3.2, "lower_mark_eV": -4.4, "upper_mark_eV": -1.8}, "Te 5s": {"electrons_per_atom": 1.6, "centre_eV": -10.99, "lower_mark_eV": -11.3, "upper_mark_eV": -10.6}, "Te 5p": {"electrons_per_atom": 4.5, "centre_eV": -2.46, "lower_mark_eV": -3.8, "upper_mark_eV": -1.5}, "F 2p": {"electrons_per_atom": 5.5, "centre_eV": -6.82, "lower_mark_eV": -7.2, "upper_mark_eV": -5.9}}, "shares_within_0.3_eV_of_the_valence_band_top_percent": {"Ce 4f": 96, "Ce 5d": 2, "Te 5p": 2}, "shares_within_0.3_eV_of_the_conduction_band_bottom_percent": {"Ce 4f": 96, "Ce 5d": 2, "Te 5p": 1}, "shares_of_the_highest_filled_state_percent": {"Ce 4f": 93, "Te 5p": 4, "Ce 5d": 2}, "shares_of_the_lowest_empty_state_percent": {"Ce 4f": 74, "Ce 5d": 19, "Te 5p": 3, "H 1s": 1, "the rest": 3}, "other_spins_edge_below_the_valence_band_top_eV": 1.04, "other_spins_edge_above_the_conduction_band_bottom_eV": 0.34, "top_and_bottom_have_opposite_spins": false}, "structure": {"cell": {"a": 4.234, "c": 8.892}, "sites": [["Ce", "1a", 0, 0, 0], ["Ce", "1d", "1/3", "2/3", 0.5], ["H", "1b", 0, 0, 0.5], ["Te", "2i", "2/3", "1/3", 0.2559], ["F", "1c", "1/3", "2/3", 0]], "relaxed_in": "r²SCAN", "starting_structure": "a calculated one from the Open Quantum Materials Database"}, "ground_state": {"method": "r²SCAN", "program": "our DFT code", "energy_above_hull_meV_per_atom": 14, "magnetic_order": "ferromagnetic", "kind_of_order_is_decided_in_this_method": false}, "notes_on_the_results": {"notes": ["The remaining notes are on the crystal's structure and ground state.", "The magnetic order is undecided, since an order that lay near or below parallel spins in rougher runs has no final run on this structure.", "A distortion to a lower symmetry shifts atoms by up to 0.02 Å, which is averaged out in the structure that is given."]}, "run_times": {"this_property": ["Our DFT code, r²SCAN single point with density of states (12 atoms, 245 k-points, 1,568-point k-mesh for the density of states, spin-polarised): 4.0 min on 16 vCPUs (AMD EPYC)."]}}